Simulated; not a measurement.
{"formula": "NaCaSiO3(OH)", "space_group": "P2_1", "property": "band gap", "method": {"name": "HSE06, without phonons or spin–orbit coupling, but for the values that name the coupling", "program": "dft"}, "values": {"band_gap_eV": 6.29, "gap_type": "direct", "valence_top_at": "Γ", "conduction_bottom_at": "Γ", "least_direct_gap_eV": 6.29, "band_gap_with_spin_orbit_eV": 6.29}, "structure": {"cell": {"a": 5.4, "b": 7.033, "c": 5.453, "beta": 116.46}, "sites": [["Na", "2a", 0.1376, 0, 0.2572], ["Ca", "2a", 0.504, 0.2516, -0.007], ["H", "2a", 0.4603, 0.268, 0.4639], ["Si", "2a", 0.1566, 0.5116, 0.3737], ["O", "2a", 0.1755, 0.0024, 0.802], ["O", "2a", 0.2651, 0.5047, 0.7032], ["O", "2a", 0.2885, 0.6928, 0.2884], ["O", "2a", 0.2888, 0.315, 0.2948]], "relaxed_in": "r²SCAN", "starting_structure": "a measured one from the Crystallography Open Database"}, "ground_state": {"method": "r²SCAN", "program": "dft", "energy_above_hull_meV_per_atom": 0, "band_gap_eV": 5.24, "magnetic_order": "none"}, "notes_on_the_results": {"notes": ["Spin–orbit coupling doesn't change the gap in r²SCAN on this structure, and so is taken not to change HSE06's."], "on_the_method": {"known_error": "In our tests on 19 crystals other than halides to which it gave over 6 eV, HSE06 missed the measured gap, mostly an edge of absorption, by 0.65 eV on average, and was usually too narrow."}}, "run_times": {"this_property": ["HSE06 single point with band energies (16 atoms, 32 k-points, bands at 4 k-points): 20 s on 16 vCPUs (AMD EPYC).", "r²SCAN+SOC single point with band energies (16 atoms, 48 k-points, with a search for the band edges over many further k-points): 37 s on 16 vCPUs (AMD EPYC).", "Together these used 15 vCPU-minutes.", "Of these, the runs added for a study of the band edges with spin–orbit coupling (methods run: r²SCAN+SOC) used 9.9 vCPU-minutes.", "A calculation may also rest on runs that weren't added for it."]}}